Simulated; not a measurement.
{"formula": "Fr2AgCoF6", "space_group": "Immm", "property": "relaxed structure and formation energy", "method": {"name": "r²SCAN+U (U = 2.3 eV on Co)", "program": "dft", "known_error": "On oxides and halides with a U in our tests, it missed measured formation enthalpies by 0.03 eV per atom and volumes by 1% on average."}, "notes": ["DFT took every step of the relaxation. No distortion of lower symmetry was looked for, except any that an order of spins or orbitals brings, so the crystal may be unstable against one.", "The values with spin–orbit coupling rest on a further run, with no atom moved and the spins started along c. All the others leave it out.", "The hull is built from a list of measured and predicted phases of these elements, in the same method. Most of those were relaxed by a learned potential and then loosely by DFT, which in a few left the potential's cell as it was.", "The energies of the metals with a U, and of O₂, F₂ and Cl₂, each have a shift that is fitted to measured formation enthalpies.", "In our tests on fluorides of Cr and Co, the method favoured the metal's higher valence by about 0.2 eV per metal atom, which bears on the energy above the hull.", "A label such as F1 counts that element's sites, in the structure's order.", "Nearly all the compounds of Fr from which the hull is built are copies of like elements' compounds, so a missing competing phase is likelier than usual.", "Francium has no stable isotope, so this crystal is radioactive.", "Its gap is called direct or indirect in the zone of the magnetic cell, which is twice as large as the crystal's primitive cell and folds its bands.", "In our tests on five chlorides and bromides, the gap in r²SCAN with a U was up to 1.5 eV too narrow. We have tested no fluoride, whose gap may be several eV too narrow.", "r²SCAN+U can choose the wrong magnetic order, or give one to a crystal that really has none.", "With a U, an order of the d orbitals can distort a crystal far more than it really does."], "caution": "Some of these results are doubtful; see the notes after them.", "structure": {"cell": {"a": 6.341, "b": 6.371, "c": 8.741}, "sites": [["Fr", "4i", 0, 0, 0.2516], ["Ag", "2b", 0, 0.5, 0.5], ["Co", "2d", 0.5, 0, 0.5], ["F", "4j", 0.5, 0, 0.2731], ["F", "8n", 0.2113, 0.2832, 0]], "relaxed_in": "r²SCAN+U (U = 2.3 eV on Co)", "before_relaxation": {"source": "a guess, made by putting other elements into another crystal's structure, with its cell estimated from like compounds, by learned potentials and a fit to DFT's volumes", "space_group": "Fm-3m", "cell": {"a": 8.808}, "sites": [["Fr", "8c", 0.25, 0.25, 0.25], ["Ag", "4a", 0, 0, 0], ["Co", "4b", 0.5, 0.5, 0.5], ["F", "24e", 0.2837, 0, 0]]}}, "values": {"formation_energy_eV_per_atom": -2.352, "energy_above_hull_meV_per_atom": 0, "band_gap_eV": 1.33, "gap_is_direct": false, "least_direct_gap_eV": 1.37, "density_g_per_cm3": 6.84, "volume_Å3_per_atom": 17.66, "magnetic_order": "antiferromagnetic", "kind_of_order_is_decided_in_this_method": true, "net_moment_μB_per_formula_unit": 0.0, "formation_energy_with_spin_orbit_eV_per_atom": -2.352, "band_gap_with_spin_orbit_eV": 1.29, "dimensions_of_bonding": 3, "is_polar": false, "nearest_neighbours_Å": {"Co–F": 1.92, "Ag–F": 2.39, "Fr–F": 3.14}, "neighbours": {"Fr": "12 F at 3.14 to 3.19 Å [FrF₁₂ cuboctahedron]", "Ag": "6 F (2 at 2.39 and 4 at 2.57 Å) [AgF₆ octahedron]", "Co": "6 F (4 at 1.92 and 2 at 1.98 Å) [CoF₆ octahedron]", "F1": "1 Co at 1.98 Å, 1 Ag at 2.39 Å (Co–F–Ag 180°) and 4 Fr (2 at 3.18 and 2 at 3.19 Å)", "F2": "1 Co at 1.92 Å, 1 Ag at 2.57 Å (Co–F–Ag 179°) and 4 Fr (2 at 3.14 and 2 at 3.16 Å)"}, "shortest_distances_of_other_pairs_Å": {"Fr–Co": 3.84, "Fr–Ag": 3.86}, "lowest_mixture_of_other_formulas": [{"formula": "Fr2CoF5", "space_group": "P4/mmm", "share_of_atoms": 0.8, "formation_energy_eV_per_atom": -2.627, "structure_is_by_analogy": true}, {"formula": "AgF", "space_group": "P6_3/mmc", "share_of_atoms": 0.2, "formation_energy_eV_per_atom": -1.169, "structure_is_from": "our own calculations"}], "energy_above_that_mixture_meV_per_atom": -17}, "notes_on_the_results": {"notes": ["The crystal's structure is within 0.1 Å of space group I4/mmm.", "The crystal's relaxation began in space group Fm-3m with 10 atoms in the primitive cell, and didn't keep that symmetry.", "Through its 6 F, Ag shares corners with 6 Co. Through its 6 F, Co shares corners with 6 Ag. That count leaves out Fr.", "The formation energy is relative to bcc Fr (a calculated form, as the solid has never been made), fcc Ag, Co's fitted energy and F₂'s fitted energy.", "The AgF in the mixture lies 20 meV per atom below a measured form, which is in space group Fm-3m (COD 9008598).", "Another structure of this formula, one built by analogy with a form of Cs₂AgCoF₆, in space group Fm-3m, is level with the crystal, and has nearly the same volume.", "Occupations of the d shells' natural orbitals, out of 1 for each spin, with U = 2.3 eV on Co: Co, majority 1.00 × 3, 0.99 × 2 and minority 1.00, 0.29, 0.26, 0.11, 0.10.", "The electrons with a U may settle in several states, and this is the lowest that a search found in this cell. The orbitals with a U have less symmetry than the starting structure, and the atoms were free to follow."]}, "run_times": {"relaxation_and_ground_state": ["r²SCAN+U single point, 16 runs: from 11 s (10 atoms, 4×4×4 k-mesh, spin-polarised) to 75 s (20 atoms, 32 k-points, spin-polarised, light settings) on 4 vCPUs, summing to 8.6 min.", "r²SCAN+U single point (20 atoms, 108 k-points, spin-polarised): 35 s on 16 vCPUs (AMD EPYC).", "r²SCAN+U search for the lowest filling of the orbitals, 3 runs (spin-polarised, light settings): from 9 s (20 atoms, 8 k-points) to 62 s (10 atoms, 16 k-points) on 4 vCPUs, summing to 2.0 min.", "r²SCAN+U relaxation, 5 runs (10 atoms): from 20 s (6×6×6 k-mesh, 2 steps) to 5.4 min (4×4×4 k-mesh, spin-polarised, 10 steps) on 4 vCPUs, summing to 13 min.", "r²SCAN+U relaxation, 4 runs (spin-polarised): from 22 s (10 atoms, 6×6×6 k-mesh, 2 steps) to 3.0 min (20 atoms, 108 k-points, 5 steps) on 16 vCPUs, summing to 6.1 min.", "r²SCAN+U single point with band energies, 3 runs (20 atoms, spin-polarised): from 14 s (3×3×3 k-mesh, bands at 11 k-points) to 34 s (108 k-points, bands at 67 k-points) on 16 vCPUs (AMD EPYC), summing to 70 s.", "r²SCAN+U+SOC single point with band energies (20 atoms, 3×3×3 k-mesh, bands at 11 k-points): 3.0 min on 16 vCPUs (Intel Xeon).", "Together these used 4.4 vCPU-hours."]}}